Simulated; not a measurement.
{"material": "amorphous Ga₉₅In₅ oxide", "nominal_atomic_percent": {"Ga": 38.0, "In": 2.0, "O": 60.0}, "how_its_cells_were_made": "The learned potential PET-MAD-S 1.6 cooled 6 melts of about 100 atoms (starting temperature 2800 to 3300 K) at 61 to 72 K/ps, with its pressure corrected to DFT's, to 45% of their starting temperature, and then to 300 K in a few ps. VASP, in r²SCAN+rVV10 without spin, then relaxed each glass's atoms and volume at 0 K. Springs kept the hot anions from pairing. So fast a quench leaves more disorder than a real glass has, and the composition may really crystallise or unmix.", "cell": "Number 6 of 6. One cell's values scatter about the glass's.", "atoms_in_the_cell": {"Ga": 38, "In": 2, "O": 60}, "structure": {"method": "A learned potential's quench, last relaxed in r²SCAN+rVV10 by our DFT code.", "cubic_cell_side_angstrom": 10.73, "positions_angstrom": {"Ga": [[3.43, 2.46, 2.61], [6.96, 6.29, 0.85], [4.83, 7.7, 2.21], [10.05, 3.69, 9.59], [0.2, 10.11, 8.49], [0.62, 6.25, 9.23], [7.99, 10.6, 4.78], [2.75, 0.32, 0.27], [8.88, 4.82, 4.3], [9.41, 1.73, 2.98], [0.52, 0.64, 5.51], [0.03, 6.28, 6.47], [5.13, 9.18, 5.04], [3.36, 9.72, 7.87], [8.08, 0.65, 8.13], [3.32, 5.53, 7.59], [1.88, 8.51, 5.88], [2.65, 3.17, 5.29], [5.61, 9.45, 10.31], [4.19, 4.44, 10.5], [8.53, 9.93, 1.95], [3.34, 7.57, 10.48], [10.08, 4.55, 1.52], [5.18, 1.58, 9.3], [5.45, 1.72, 4.51], [7.39, 3.67, 0.17], [7.06, 3.09, 6.93], [6.25, 6.26, 6.27], [7.69, 7.37, 3.92], [8.4, 8.65, 9.87], [8.65, 8.42, 6.96], [10.35, 3.08, 6.6], [6.3, 0.98, 1.52], [10.61, 1.09, 0.07], [0.57, 8.68, 0.67], [2.52, 5.15, 2.28], [7.99, 5.78, 8.53], [0.3, 7.04, 3.49]], "In": [[2.28, 2.29, 8.37], [2.39, 9.8, 2.95]], "O": [[9.58, 3.53, 3.15], [8.76, 2.31, 7.04], [8.35, 9.15, 3.63], [9.36, 8.74, 0.72], [3.71, 0.75, 8.18], [3.6, 1.72, 4.66], [6.77, 9.95, 1.18], [10.05, 0.45, 1.77], [1.44, 9.98, 4.79], [4.14, 3.07, 9.32], [10.08, 4.71, 5.72], [1.42, 7.46, 10.32], [6.73, 4.8, 7.46], [6.42, 7.95, 5.2], [4.25, 8.94, 3.41], [0.74, 5.5, 2.42], [2.96, 3.77, 6.96], [2.82, 9.27, 0.91], [0.81, 10.15, 10.3], [0.75, 8.5, 2.5], [7.1, 9.8, 9.23], [0.46, 3.4, 8.22], [3.49, 5.84, 9.5], [6.53, 7.03, 2.48], [5.24, 7.79, 0.4], [9.68, 8.72, 8.54], [4.67, 0.4, 10.72], [8.28, 4.05, 9.34], [1.67, 1.7, 10.29], [7.73, 0.95, 2.85], [8.28, 10.21, 6.62], [7.36, 5.66, 4.83], [8.23, 4.89, 1.31], [3.69, 9.11, 6.15], [9.62, 0.84, 4.62], [5.22, 1.95, 2.63], [3.2, 3.8, 1.19], [6.67, 2.03, 0.05], [5.91, 4.86, 0.25], [4.13, 8.79, 9.2], [2.48, 0.97, 2.07], [6.57, 2.9, 5.21], [1.56, 6.19, 7.61], [1.61, 9.05, 7.65], [6.5, 1.62, 8.02], [0.14, 5.05, 10.55], [7.38, 7.24, 7.49], [4.44, 6.28, 6.43], [3.41, 6.63, 1.7], [0.69, 0.76, 7.33], [9.89, 7.78, 5.82], [2.92, 4.0, 3.67], [9.88, 2.8, 0.51], [9.83, 5.99, 8.17], [0.92, 2.46, 5.36], [9.52, 0.64, 9.3], [6.1, 0.03, 4.91], [1.42, 6.96, 4.98], [9.3, 6.45, 3.39], [7.79, 6.91, 10.08]]}}, "density": {"method": "The volume that VASP's r²SCAN+rVV10 gave after the learned potential's quench.", "known_error": "It was 4% from the measured density (root mean square) in 45 oxide glasses and dense films.", "g_per_cm3": 5.16}, "thermal_conductivity": {"method": "Calculated by the harmonic theory of Allen and Feldman, in r²SCAN+rVV10 without spin, by our plane-wave PAW DFT code. That relaxed the cell's atoms again at its volume, to 0.003 eV/Å, and found its force constants by perturbation theory, at 500 eV and Γ. They were interpolated to 4×4×4 wavevectors, with the long-ranged forces of the Born charges. A mode's diffusivity sums its couplings to the others by the heat flux, and we gave that sum's delta function a Gaussian's standard deviation of 1.1 meV, which is four spacings of the lower half of the modes. The modes have Bose–Einstein statistics, and the structure is frozen at every temperature. Anharmonicity, the long free paths of sound waves, any electrons' heat and a film's interfaces are left out.", "known_error": "It usually reads low, and it failed its check on films. For about 55 bulk oxide glasses at room temperature, it gave a median 0.8 of the measured value, and 0.65 to 1.1 for eight in ten. About a quarter of those were measured as diffusivities, which we multiplied by our own heat capacities. For 19 oxide and nitride films the median was 0.8 too, but that range was 0.5 to 1.6, and it predicted the changes between one laboratory's films no better than assuming none. In–Zn and In–Ga–Zn oxides read 0.45 to 0.75, and no oxide of Hf or Zr could be checked. Other temperatures are nearly unchecked, and the cold values can be much lower still, as Si₃N₄'s was at 100 K.", "at_300_k_w_per_m_k": 0.855, "along_x_y_and_z_at_300_k_w_per_m_k": [0.863, 0.844, 0.859], "by_temperature_w_per_m_k": {"100 K": 0.483, "150 K": 0.637, "200 K": 0.738, "250 K": 0.807, "300 K": 0.855, "400 K": 0.916, "500 K": 0.95, "600 K": 0.97}}, "dielectric_response": {"method": "Perturbation theory in r²SCAN+rVV10 by our DFT code, on a shifted 2×2×2 mesh, with the ions' part from the harmonic modes at Γ. One soft mode can dominate that part in a cell.", "known_error": "These weren't themselves checked against measurements. In 356 oxide cells both constants were a median 2% above those of a method in VASP, whose static constant erred by about 25% against measured oxides. That one was 1.6 to 1.8 times too high for five of nine films with much La or Zr, and only 0.4 to 0.6 of the four highest measured constants, those of Nb₂O₅, SrTa₂O₆, LaLuO₃ and a bismuth borate.", "electronic_dielectric_constant": 3.52, "static_dielectric_constant": 14.3, "mean_born_charges_e": {"Ga": 2.93, "In": 3.19, "O": -1.96}}, "run_times": ["r²SCAN+rVV10 relaxation, perturbation theory with a field and Allen–Feldman sums in our DFT code (100 atoms): 556 s on 16 vCPUs (AMD EPYC)."]}